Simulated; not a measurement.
{"series": "A metal's adatom takes a ligand from the terrace and desorbs (the metal and its face: Ru on Ru(10-10); the element that it takes: F; the atoms of that element that it already has: 0; its other ligands, which are O atoms: 1)", "what_changes": "the atoms of that element on the cell's terrace", "about": "These values are gathered from the members' own records, and the series may have further members that aren't given here. A pair of members is compared in the methods that have both. The methods disagree on it if two put it in opposite orders, each by more than any stated margin, and it's otherwise too close to tell if one is within that margin. Signs are counted likewise. A percentage is null where the mean size is within the margin. Agreement between methods doesn't show that they're right.", "quantities": [{"quantity": "the barrier to the ligand's uptake, from the lowest earlier minimum, in eV"}, {"quantity": "the reaction energy of the ligand's uptake, to the lowest adsorbed product found, in eV", "methods_and_checks": [{"for": ["1", "4"], "about": "Plane-wave PAW DFT on slabs in the DFT code, with no zero-point terms. A learned potential proposed the structures, r²SCAN+rVV10 converged them, and any other method is a single point on those. This sort of step hasn't been checked against measurements. In a related check of 14 measured bonds of H, O, Cl and I atoms to metals, r²SCAN+rVV10 overbound by a mean 12% (28% in the four with a halogen), where RPBE erred by 5%. The methods' agreement is therefore also counted without them."}, {"for": ["9"], "about": "Plane-wave PAW DFT on slabs in the DFT code, with no zero-point terms. A learned potential proposed the structures, r²SCAN+rVV10 converged them, and any other method is a single point on those. This sort of step hasn't been checked against measurements. In a related check of 14 measured bonds of H, O, Cl and I atoms to metals, r²SCAN+rVV10 overbound by a mean 12% (28% in the four with a halogen), where RPBE erred by 5%. RPBE has no dispersion term, so can put a state that dispersion binds, as it does a large adsorbed molecule, far too high. The methods' agreement is therefore also counted without it."}]}, {"quantity": "the desorption energy of the lowest adsorbed product found, in eV", "methods_and_checks": [{"for": ["1", "4"], "about": "Plane-wave PAW DFT on slabs in the DFT code, with no zero-point terms. A learned potential proposed the structures, r²SCAN+rVV10 converged them, and any other method is a single point on those. This sort of step hasn't been checked against measurements. In a related check of 14 measured bonds of H, O, Cl and I atoms to metals, r²SCAN+rVV10 overbound by a mean 12% (28% in the four with a halogen), where RPBE erred by 5%. The methods' agreement is therefore also counted without them."}, {"for": ["9"], "about": "Plane-wave PAW DFT on slabs in the DFT code, with no zero-point terms. A learned potential proposed the structures, r²SCAN+rVV10 converged them, and any other method is a single point on those. This sort of step hasn't been checked against measurements. In a related check of 14 measured bonds of H, O, Cl and I atoms to metals, r²SCAN+rVV10 overbound by a mean 12% (28% in the four with a halogen), where RPBE erred by 5%. RPBE has no dispersion term, so can put a state that dispersion binds, as it does a large adsorbed molecule, far too high. The methods' agreement is therefore also counted without it."}], "agreement": {"margin": 0.03, "all methods but RPBE": {"on_each_pair's_order": {"agree": 3, "disagree": 0}}, "all methods": {"on_each_pair's_order": {"agree": 3, "disagree": 0}}, "rev-vdW-DF2 against r²SCAN+rVV10": {"on_each_pair's_order": {"agree": 3, "disagree": 0}, "mean_difference": -0.0733, "mean_absolute_difference_as_percent_of_the_mean_size": 1.3}, "RPBE against r²SCAN+rVV10": {"on_each_pair's_order": {"agree": 3, "disagree": 0}, "mean_difference": -1.53, "mean_absolute_difference_as_percent_of_the_mean_size": 25.4}}}, {"quantity": "the reaction energy, to the product in the gas, in eV", "methods_and_checks": [{"for": ["1", "4"], "about": "Plane-wave PAW DFT on slabs in the DFT code, with no zero-point terms. A learned potential proposed the structures, r²SCAN+rVV10 converged them, and any other method is a single point on those. This sort of step hasn't been checked against measurements. In a related check of 14 measured bonds of H, O, Cl and I atoms to metals, r²SCAN+rVV10 overbound by a mean 12% (28% in the four with a halogen), where RPBE erred by 5%. The methods' agreement is therefore also counted without them."}, {"for": ["9"], "about": "Plane-wave PAW DFT on slabs in the DFT code, with no zero-point terms. A learned potential proposed the structures, r²SCAN+rVV10 converged them, and any other method is a single point on those. This sort of step hasn't been checked against measurements. In a related check of 14 measured bonds of H, O, Cl and I atoms to metals, r²SCAN+rVV10 overbound by a mean 12% (28% in the four with a halogen), where RPBE erred by 5%. RPBE has no dispersion term, so can put a state that dispersion binds, as it does a large adsorbed molecule, far too high. The methods' agreement is therefore also counted without it."}]}]}